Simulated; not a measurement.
{"what": "The passage of one Sc atom through monolayer 1H-WSe₂ with two neighbouring Se vacancies in the upper face.", "series": ["Metals through monolayer 1H-WSe₂ with two neighbouring Se vacancies in the upper face (the metal changes)", "Sc through openings in monolayer 1H-WSe₂ (the opening changes)"], "method": "Plane-wave PAW DFT in our DFT code, with a smooth cutoff about 450 eV, Gaussian smearing of 0.01 eV, a dipole correction and a search for lower electronic states at each minimum and top. Structures, and every value that names no other method, are from r²SCAN+rVV10 on Γ alone, at its own lattice constant. The values of HSE06+rVV10, rev-vdW-DF2, RPBE are single points at those structures, and not their own minima or saddles. HSE06's rVV10 has our DFT code's own fitted damping. RPBE has no dispersion. Each value under energies includes the change that r²SCAN+rVV10 gave on a Γ-centred 3×3 k-mesh. The periodic cell is neutral, with one guest, and the sheet free-standing, with no substrate, metal film or field. Energies are static, with no zero-point or thermal terms, and with collinear spin and no spin–orbit coupling.", "search": "The learned potential PET-MAD-S 1.6 proposed the structures: it dropped the atom on up to ten spots of each face (or of one, where they're alike) and put it at 16 random places in the sheet, all within 2.3 Å of the defect's middle, and relaxed 14 ways through, of which 1 had its minima relaxed in DFT. The minima and tops given here were then relaxed in r²SCAN+rVV10, with every atom free and the cell fixed, the tops by a climbing elastic band. The atom was also dropped into the widest channel in r²SCAN+rVV10 itself. The path is the lowest over all those hops, which may be joined through copies by symmetry. Hops that looked far lower than the highest weren't climbed. No path was tried on which the atom stays behind in place of one of the sheet's, so a lower route may exist.", "lab_check": "The barriers are unchecked, as we found no measured one for a metal's passage through a known opening. Against related measurements, mostly on supported sheets or bulk crystals, r²SCAN+rVV10 missed two of our marks. Taking a top under the free atom's energy plus 0.3 eV as passable, it gave 4 of 5 reported outcomes (3 of them inferred with DFT's help), but not the only one that was blocked, Au at bilayer silica. For K on graphene it gave a binding 46% (0.46 eV) stronger, and a height just over 7% lower, than those on graphite, against marks of 25% and 7%. It met our marks on 6 bond lengths in graphene's holes (1.2% off on average; 4 are EXAFS fits of N-doped carbon powders) and on adatoms' sites and magnetism (5 of 6 right, but not Co's site).", "known_errors": "The search can miss a lower path or minimum. A second one, with other random starts and twice the effort, moved 5 of 58 random cases' barriers by over 0.1 eV: one down by 0.4 eV (53%), and four up by 8 to 14%. Another learned potential led DFT to a barrier over 0.1 eV lower in 2 of 27 (by 4 to 5%), and to such a deeper minimum in 1 of 28 (by 7% of its binding). Cells about twice as large moved 10 barriers by 0.05 eV on average (1.5% of their mean, but 45% of the smallest), and their binding energies by up to 7%, though the cases that depend most on the k-mesh weren't among them. In 4 cases VASP, on the same structures, differed by up to 0.02 eV in the barrier (at most 8%) and up to 0.13 eV in the binding energy (29% of that one).", "definitions": "A minimum counts if the guest has pulled none of the sheet's atoms from its place and lies within 3.1 Å of the defect's axis, or else only where no other was found. A landing is the lowest such one that an atom dropped from that side relaxed into, which can lie within the sheet, or at which the proposed paths stopped at over 2.2 Å from the middle on that side, if the way from there has the same top. A barrier is the path's top over that landing, so it leaves out the energy to get away again afterwards. The binding energy is the free atom's and the empty sheet's, less that of the deepest minimum that counts, which needn't lie on the path. A height is over the sheet's middle plane, as that lies about the atom. The solid metal is hcp Sc.", "empty_sheet": {"cell": "W27Se52", "unstrained_lattice_constant_A": 3.299, "faces_are_alike": false, "widest_straight_channel_radius_to_the_nuclei_A": 1.67, "cell_moment_muB": {"r²SCAN+rVV10": 0.0, "HSE06+rVV10": 0.0, "rev-vdW-DF2": 0.0, "RPBE": 0.0}, "highest_filled_and_lowest_empty_level_from_the_upper_vacuum_eV": {"r²SCAN+rVV10": [-5.39, -4.25], "HSE06+rVV10": [-5.62, -4.1]}, "about": "This is the lowest form that was found from starts near the plain cut. One whose atoms have hopped to other sites could be lower.", "largest_move_as_the_opening_relaxed_A": 0.35}, "free_atom_moment_muB": {"r²SCAN+rVV10": 1.0, "HSE06+rVV10": 1.0, "rev-vdW-DF2": 1.0, "RPBE": 1.0}, "energies": {"barrier_from_above_eV": {"r²SCAN+rVV10": 3.41, "HSE06+rVV10": 3.49, "rev-vdW-DF2": 3.27, "RPBE": 3.57}, "barrier_from_below_eV": {"r²SCAN+rVV10": 0.98, "HSE06+rVV10": 1.01, "rev-vdW-DF2": 0.83, "RPBE": 1.15}, "binding_energy_eV": {"r²SCAN+rVV10": 4.95, "HSE06+rVV10": 4.82, "rev-vdW-DF2": 4.74, "RPBE": 4.07}, "top_over_the_free_atom_eV": {"r²SCAN+rVV10": -1.54, "HSE06+rVV10": -1.33, "rev-vdW-DF2": -1.46, "RPBE": -0.5}, "deepest_minimum_over_the_solid_metal_eV": {"r²SCAN+rVV10": -0.76}, "top_over_the_solid_metal_eV": {"r²SCAN+rVV10": 2.65}, "deepest_minimum_over_an_adatom_on_the_perfect_sheet_eV": {"r²SCAN+rVV10": -3.38, "HSE06+rVV10": -3.63, "rev-vdW-DF2": -3.25, "RPBE": -3.16}, "top_over_an_adatom_on_the_perfect_sheet_eV": {"r²SCAN+rVV10": 0.04, "HSE06+rVV10": -0.15, "rev-vdW-DF2": 0.02, "RPBE": 0.4}}, "agreement": {"barrier_from_above": "The 4 functionals span 0.30 eV (9% of r²SCAN+rVV10's value), and agree on the sign.", "binding_energy": "The 4 functionals span 0.88 eV (18% of r²SCAN+rVV10's value), and agree on the sign.", "top_over_the_free_atom": "The 4 functionals span 1.04 eV (68% of r²SCAN+rVV10's value), and agree on the sign."}, "rates": {"about": "log₁₀ of the passages a second of an atom at the upper landing, by Arrhenius's law with an assumed, and not calculated, attempt frequency of 10¹³ per second. It leaves out getting away on the far side, and the atom's leaving by easier ways.", "at_100_C": {"r²SCAN+rVV10": -33.1, "HSE06+rVV10": -34.1, "rev-vdW-DF2": -31.2, "RPBE": -35.2, "spread_in_decades": 4.1}, "at_400_C": {"r²SCAN+rVV10": -12.5, "HSE06+rVV10": -13.1, "rev-vdW-DF2": -11.5, "RPBE": -13.7, "spread_in_decades": 2.2}}, "landing_from_above": {"height_A": 2.09, "nearest_neighbours_A": {"W": [2.76, 2.76, 2.9], "Se": [2.85, 2.92]}, "guest_hirshfeld_moment_muB": 0.33, "guest_bader_charge_e": 1.38, "largest_move_of_a_sheet_atom_A": 0.12, "cell_moment_muB": {"r²SCAN+rVV10": 1.0, "HSE06+rVV10": 1.0, "rev-vdW-DF2": 1.0, "RPBE": 1.0}, "highest_filled_and_lowest_empty_level_from_the_upper_vacuum_eV": {"r²SCAN+rVV10": [-4.61, -4.13], "HSE06+rVV10": [-4.9, -3.95]}}, "landing_from_below": {"height_A": -3.24, "nearest_neighbours_A": {"Se": [2.52, 2.54, 2.6], "W": [3.22]}, "guest_hirshfeld_moment_muB": 0.78, "guest_bader_charge_e": 1.38, "largest_move_of_a_sheet_atom_A": 0.24, "cell_moment_muB": {"r²SCAN+rVV10": 1.0, "HSE06+rVV10": 1.0, "rev-vdW-DF2": 1.0, "RPBE": 1.0}, "highest_filled_and_lowest_empty_level_from_the_upper_vacuum_eV": {"r²SCAN+rVV10": [-4.87, -4.17], "HSE06+rVV10": [-5.19, -4.05]}}, "top_of_the_path": {"height_A": 0.32, "nearest_neighbours_A": {"W": [2.53, 2.63, 2.91, 3.08], "Se": [2.57, 2.7, 2.81]}, "guest_hirshfeld_moment_muB": 0.23, "guest_bader_charge_e": 1.37, "sheet_bonds_opened": ["Se–W from 2.49 to 4.36 Å", "Se–W from 2.51 to 3.26 Å"], "sheet_bonds_made": ["Se–W from 4.19 to 2.78 Å"], "largest_move_of_a_sheet_atom_A": 1.8, "cell_moment_muB": {"r²SCAN+rVV10": 1.0, "HSE06+rVV10": 1.0, "rev-vdW-DF2": 1.0, "RPBE": 1.0}, "highest_filled_and_lowest_empty_level_from_the_upper_vacuum_eV": {"r²SCAN+rVV10": [-4.92, -4.56], "HSE06+rVV10": [-5.14, -4.46]}, "energy_of_bending_the_sheet_alone_eV": 4.92}, "path": {"about": "From above to below, in r²SCAN+rVV10, without the finer mesh. Energies count from the landing from above, and the images' include the smearing's entropy.", "steps": [{"minimum_eV": 0.0, "height_A": 2.09, "nearest_neighbours_A": {"W": [2.76, 2.76, 2.9], "Se": [2.85, 2.92]}}, {"hop": "climbed", "top_eV": 3.43, "images_height_A": [2.09, 1.79, 1.48, 1.3, 1.19, 0.76, 0.32, -0.23, -0.71], "images_eV": [0.0, 0.81, 1.62, 1.79, 2.25, 2.6, 3.43, 2.67, 2.47], "images_cell_moment_muB": [1.0, 1.0, 1.0, 1.0, 1.0, 1.0, 1.0, 1.0, 1.0]}, {"minimum_eV": 2.47, "height_A": -0.71, "nearest_neighbours_A": {"Se": [2.46, 2.5, 2.59, 2.74], "W": [2.66, 2.94, 3.06, 3.15]}}, {"hop": "climbed", "top_eV": 3.24, "images_height_A": [-0.71, -1.24, -1.86, -2.19, -2.09, -2.23, -2.35], "images_eV": [2.47, 2.99, 3.24, 3.06, 2.99, 2.87, 2.63], "images_cell_moment_muB": [1.0, 1.0, 1.0, 1.0, 1.0, 1.0, 1.0]}, {"minimum_eV": 2.63, "height_A": -2.35, "nearest_neighbours_A": {"Se": [2.4, 2.45, 2.57], "W": [2.84, 3.04, 3.3]}}, {"hop": "climbed", "top_eV": 3.04, "images_height_A": [-2.35, -2.31, -2.31, -2.44, -2.6, -2.75, -3.0, -3.1], "images_eV": [2.63, 2.7, 2.96, 3.01, 3.04, 2.95, 2.61, 2.54], "images_cell_moment_muB": [1.0, 1.0, 1.0, 1.0, 1.0, 1.0, 1.0, 1.0]}, {"minimum_eV": 2.54, "height_A": -3.1, "nearest_neighbours_A": {"Se": [2.48, 2.53, 2.53], "W": [3.38]}}, {"hop": "climbed", "top_eV": 2.83, "images_height_A": [-3.1, -3.16, -3.23, -3.21, -3.24], "images_eV": [2.54, 2.67, 2.83, 2.62, 2.43], "images_cell_moment_muB": [1.0, 1.0, 1.0, 1.0, 1.0]}, {"minimum_eV": 2.43, "height_A": -3.24, "nearest_neighbours_A": {"Se": [2.52, 2.54, 2.6], "W": [3.22]}}], "crosses_this_far_from_the_axis_A": 1.2}, "structures": {"about": "Cartesian positions in Å, from r²SCAN+rVV10, of the guest and of 24 of the sheet's atoms about its way.", "cell": [[14.846, 8.572, 0.0], [-14.846, 8.572, 0.0], [0.0, 0.0, 17.0]], "empty": ["W 2.30 -0.55 -0.15", "Se 3.95 -1.41 1.60", "Se 4.11 -1.41 -1.70", "Se -3.97 1.44 1.63", "Se -4.11 1.45 -1.69", "W -0.72 -0.41 -0.25", "Se 0.80 -1.45 -1.93", "W -2.35 2.32 -0.11", "Se -0.86 1.42 -1.93", "Se -2.41 4.18 1.62", "Se -2.49 4.28 -1.70", "W 0.68 2.27 -0.15", "Se 2.18 1.26 1.59", "Se 2.45 1.41 -1.73", "W -0.82 5.20 -0.03", "Se 0.75 4.13 1.60", "Se 0.83 4.26 -1.70", "W -2.40 -3.26 -0.02", "Se -0.74 -4.16 1.63", "Se -0.80 -4.28 -1.69", "W 0.84 -3.19 -0.11", "W -4.03 -0.44 -0.02", "Se -2.20 -1.27 1.57", "Se -2.45 -1.41 -1.76"], "landing_from_above": ["Sc -0.65 1.15 1.88", "W 2.30 -0.55 -0.15", "Se 3.95 -1.42 1.60", "Se 4.12 -1.41 -1.69", "Se -3.96 1.42 1.64", "Se -4.12 1.42 -1.69", "W -0.75 -0.52 -0.31", "Se 0.86 -1.46 -1.98", "W -2.37 2.35 -0.13", "Se -0.83 1.42 -1.92", "Se -2.41 4.20 1.62", "Se -2.48 4.31 -1.72", "W 0.75 2.34 -0.19", "Se 2.19 1.26 1.63", "Se 2.50 1.39 -1.74", "W -0.82 5.23 -0.05", "Se 0.74 4.16 1.61", "Se 0.84 4.33 -1.74", "W -2.41 -3.27 -0.03", "Se -0.74 -4.16 1.61", "Se -0.81 -4.29 -1.71", "W 0.82 -3.19 -0.14", "W -4.04 -0.49 -0.02", "Se -2.22 -1.30 1.60", "Se -2.51 -1.45 -1.80"], "landing_from_below": ["Sc 0.98 2.44 -3.39", "W 2.32 -0.77 -0.17", "Se 3.95 -1.47 1.63", "Se 4.16 -1.46 -1.73", "Se -3.94 1.48 1.61", "Se -4.15 1.47 -1.68", "W -0.53 -0.33 -0.33", "Se 0.82 -1.55 -2.01", "W -2.35 2.44 -0.16", "Se -0.99 1.42 -2.05", "Se -2.43 4.22 1.62", "Se -2.54 4.36 -1.74", "W 0.51 2.33 -0.21", "Se 2.00 1.16 1.47", "Se 2.49 1.32 -1.71", "W -0.87 5.25 -0.06", "Se 0.71 4.13 1.56", "Se 0.82 4.37 -1.74", "W -2.37 -3.28 -0.02", "Se -0.70 -4.16 1.62", "Se -0.81 -4.32 -1.69", "W 0.90 -3.25 -0.15", "W -4.01 -0.41 -0.02", "Se -2.06 -1.20 1.48", "Se -2.40 -1.41 -1.72"], "top_of_the_path": ["Sc -1.21 0.47 0.37", "W 2.35 -0.53 0.01", "Se 3.99 -1.47 1.65", "Se 4.06 -1.42 -1.66", "Se -3.96 1.54 1.61", "Se -4.18 1.43 -1.73", "W 0.04 -1.70 0.75", "Se 0.75 -1.53 -1.61", "W -2.55 2.65 -0.24", "Se -0.89 1.66 -1.88", "Se -2.46 4.36 1.58", "Se -2.54 4.51 -1.86", "W 0.75 2.55 -0.18", "Se 2.19 1.42 1.62", "Se 2.41 1.41 -1.69", "W -0.85 5.30 -0.11", "Se 0.72 4.30 1.60", "Se 0.84 4.42 -1.80", "W -2.48 -3.36 0.06", "Se -0.71 -4.21 1.68", "Se -0.92 -4.35 -1.76", "W 0.99 -3.67 -0.26", "W -4.14 -0.43 0.05", "Se -2.43 -1.44 1.84", "Se -2.37 -1.35 -1.43"]}, "run_times": ["relaxation with r²SCAN+rVV10 in our DFT code (3 atoms): 8 s on 8 vCPUs (AMD EPYC).", "starting structures, relaxed by the learned potential PET-MAD-S 1.6 (79 atoms): 58 s on 4 vCPUs (AMD EPYC).", "r²SCAN+rVV10 relaxations in our DFT code, with searches for lower electronic states, 27 runs (79 to 80 atoms): 139 to 2,309 s each on 16 vCPUs (AMD EPYC, Intel Xeon).", "a search for resting places and paths, by the learned potential PET-MAD-S 1.6 (80 atoms): 1,592 s on 8 vCPUs (AMD EPYC).", "r²SCAN+rVV10 climbing elastic band in our DFT code, with a search for lower electronic states at its top, 4 runs (80 atoms): 1,497 to 4,286 s each on 16 vCPUs (AMD EPYC, Intel Xeon).", "single points in our DFT code, with searches for lower electronic states, by r²SCAN+rVV10, rev-vdW-DF2, RPBE, 5 runs (1 to 80 atoms): 42 to 1,340 s each on 16 vCPUs (AMD EPYC, Intel Xeon).", "HSE06+rVV10 single point in our DFT code, started from r²SCAN+rVV10's, with searches for lower electronic states, 3 runs (80 atoms): 54 to 79 s each on one H100.", "single points in our DFT code, with searches for lower electronic states, by r²SCAN+rVV10 (79 atoms): 308 s on 16 vCPUs (AMD EPYC).", "HSE06+rVV10 single point in our DFT code, started from r²SCAN+rVV10's, with searches for lower electronic states, 2 runs (1 to 79 atoms): 17 to 45 s each on one H200.", "r²SCAN+rVV10 relaxation of the solid metal in our DFT code (2 atoms): 19 s on 8 vCPUs (AMD EPYC)."]}